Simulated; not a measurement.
{"formula": "Hf2MoZn", "space_group": "P4/mmm", "property": "orbital make-up of the electronic states", "method": {"name": "r²SCAN, with Löwdin's projections of the states", "program": "our DFT code", "known_error": "In our tests on 61 crystals, our DFT code and VASP agreed within 0.05 eV on a centre and 1 point on a share nine times in ten, but another choice of orbitals often changes a share by 10 to 60% of itself, and typically moves a centre by 0.1 eV, or by 0.3 for an early metal's d and 0.7 for a metal's p."}, "notes": ["Our DFT code projects the states on free atoms' orbitals, made orthogonal by Löwdin's method, and our own script averages over energy, so counts and shares are approximate.", "A shell's centre is the mean energy of the middle 80% of its filled states, over all its element's atoms, and its marks are the means around their 10% and 90% points. Its count includes its share of the bonds, so a formally empty shell has one too.", "In our tests against measurement (in arXiv:1505.05245 and arXiv:2007.11150), r²SCAN put the d states of Zn and Cd 1.6 to 3.2 eV too high.", "Energies are from the Fermi level, and states are counted down to −17 eV. A shell may have gaps between its marks, so its centre is a mean and needn't be a level. Weight in a distant band can pull a mark far out, and the centre too.", "Densities of states are of both spins, and are converged to about 5%, except beside narrow peaks and in dips. Those at the Fermi level are averaged over about 0.1 eV, so beside a steep edge they take in its tail.", "The rest of the states lies in shells that aren't named, such as most elements' outer s, or in no orbital, as between the atoms. Most metals' empty p shells aren't projected on, so their neighbours' counts and shares take in part of that weight.", "These states are calculated without spin–orbit coupling, which would split Hf 5d."], "values": {"filled_shells": {"Hf 5d": {"electrons_per_atom": 3.2, "centre_eV": -1.78, "lower_mark_eV": -4.3, "upper_mark_eV": -0.3}, "Mo 4d": {"electrons_per_atom": 5.5, "centre_eV": -1.6, "lower_mark_eV": -3.2, "upper_mark_eV": -0.5}, "Zn 3d": {"electrons_per_atom": 9.9, "centre_eV": -7.18, "lower_mark_eV": -7.3, "upper_mark_eV": -7.0}}, "states_at_the_fermi_level_per_eV_per_atom": 0.81, "mean_states_per_eV_per_atom_in_ranges_from_the_fermi_level": {"−1.5 to 0 eV": 1.17, "−0.3 to 0 eV": 0.97, "0 to 0.3 eV": 0.7, "0 to 1.5 eV": 0.43}, "shares_at_the_fermi_level_percent": {"Hf 5d": 49, "Mo 4d": 27, "Zn 3d": 1, "the rest": 23}, "states_at_the_fermi_level_per_eV_per_atom_of_its_element": {"Hf 5d": 0.8, "Mo 4d": 0.88, "Zn 3d": 0.02}}, "structure": {"cell": {"a": 3.37, "c": 6.402}, "sites": [["Hf", "2g", 0, 0, 0.2405], ["Mo", "1c", 0.5, 0.5, 0], ["Zn", "1d", 0.5, 0.5, 0.5]], "relaxed_in": "r²SCAN", "starting_structure": "a calculated one from the Open Quantum Materials Database"}, "ground_state": {"method": "r²SCAN", "program": "our DFT code", "energy_above_hull_meV_per_atom": 6, "magnetic_order": "none"}, "notes_on_the_results": {"notes": ["Within 1.5 eV of the Fermi level the density of states, per eV and atom and averaged over about 0.1 eV, is highest (1.68) at −1.15 eV. It stays above half of that from −1.68 to −0.03 eV, which reaches beyond those 1.5 eV. Within 1.5 eV of the Fermi level it is lowest (0.20) at +1.10 eV."]}, "run_times": {"this_property": ["Our DFT code, r²SCAN single point with density of states (4 atoms, 726 k-points, 3,610-point k-mesh for the density of states): 26 s on 4 vCPUs (AMD EPYC)."]}}